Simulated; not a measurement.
{"formula": "Ag2In2TeS3", "space_group": "C2", "property": "Bader charges", "method": {"name": "r²SCAN+rVV10, with Bader's analysis of the density", "program": "our DFT code", "known_error": "In our tests on over 100 crystals, our DFT code's and VASP's mean charges of an element differed by 0.01 e in the median, and by about 0.3 e at most, in perchlorates, where our DFT code's match a calculation with all the electrons."}, "notes": ["A Bader charge is not an oxidation state: in a salt it's usually smaller, and in an alloy it also counts how the atoms share the space.", "Our own script averages the atoms' charges, and gives any maximum of the density on a bond between two like atoms of a non-metal or metalloid to those atoms.", "The values leave out spin–orbit coupling.", "The remaining notes are on the crystal's structure and ground state.", "r²SCAN+rVV10 puts Cu's and Ag's filled d levels too high, so such a compound's gap is typically 0.6 to 1.1 eV too narrow, and can close."], "structure": {"cell": {"a": 13.008, "b": 5.934, "c": 6.09, "beta": 116.73}, "sites": [["Ag", "4c", 0.1423, 0, 0.8636], ["In", "4c", 0.1276, 0.4637, 0.3884], ["Te", "2a", 0, 0.7439, 0], ["S", "2b", 0, 0.2299, 0.5], ["S", "4c", 0.2489, 0.2187, 0.2668]], "relaxed_in": "r²SCAN+rVV10", "starting_structure": "a calculated one, made by putting other elements into a structure from the Materials Project or the Crystallography Open Database and relaxing it with the learned potential PET-OMat"}, "values": {"mean_charges_e": {"Ag": 0.37, "In": 1.21, "Te": -0.49, "S": -0.89}, "mean_basin_volumes_Å3": {"Ag": 23.0, "In": 20.2, "Te": 39.5, "S": 28.1}}, "ground_state": {"method": "r²SCAN+rVV10", "program": "our DFT code", "energy_above_hull_meV_per_atom": 43, "magnetic_order": "none"}, "run_times": {"this_property": ["Our DFT code, r²SCAN+rVV10 single point with Bader charges (8 atoms, 200 k-points): 47 s on 4 vCPUs (Intel Xeon)."]}}